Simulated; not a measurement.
{"formula": "Hf3Cu4Zn2", "space_group": "C2/m", "property": "electric field gradients and quadrupole couplings", "method": {"name": "r²SCAN", "program": "dft", "known_error": "In our tests on 74 crystals, 83 quadrupole couplings of various elements lay typically 10% from the measured ones, and within 25% four times in five, though small ones can be far off."}, "notes": ["The gradients are for atoms at rest. Vzz is the tensor's principal value of largest size. A coupling is the size of eQVzz/h, for the isotope's tabulated quadrupole moment Q (Stone, IAEA, INDC(NDS)-0833, 2021). A site's number counts its element's sites in the structure's order.", "Spin–orbit coupling is left out, which can move the gradients at and beside Hf. In our tests it moved some heavy elements' by next to nothing, and Bi's in Bi₂Se₃ by over half."], "caution": "Some of these results are doubtful; see the notes after them.", "values": {"sites": {"Hf1": {"Vzz_1e21_V_per_m2": -3.48, "asymmetry": 0.53, "isotope": "177Hf", "quadrupole_coupling_size_MHz": 284, "highest_NQR_line_MHz": 59.0}, "Hf2": {"Vzz_1e21_V_per_m2": -2.73, "asymmetry": 0.86, "isotope": "177Hf", "quadrupole_coupling_size_MHz": 222, "highest_NQR_line_MHz": 43.9}, "Cu1": {"Vzz_1e21_V_per_m2": 5.55, "asymmetry": 0.16, "Vzz_axis": "at 89° to its shortest bond (to Cu)", "isotope": "63Cu", "quadrupole_coupling_size_MHz": 29.5, "highest_NQR_line_MHz": 14.8}, "Cu2": {"Vzz_1e21_V_per_m2": 6.11, "asymmetry": 0.17, "Vzz_axis": "at 87° to its shortest bond (to Zn)", "isotope": "63Cu", "quadrupole_coupling_size_MHz": 32.5, "highest_NQR_line_MHz": 16.3}, "Zn": {"Vzz_1e21_V_per_m2": 7.91, "asymmetry": 0.05, "isotope": "67Zn", "quadrupole_coupling_size_MHz": 23.3, "highest_NQR_line_MHz": 7.0}}}, "structure": {"cell": {"a": 9.446, "b": 4.283, "c": 7.945, "beta": 121.08}, "sites": [["Hf", "2a", 0, 0, 0], ["Hf", "4i", 0.3369, 0, 0.3268], ["Cu", "4i", 0.0591, 0, 0.3924], ["Cu", "4i", 0.2754, 0, 0.9418], ["Zn", "4i", 0.3808, 0, 0.7143]], "relaxed_in": "r²SCAN", "starting_structure": "a calculated one from the Alexandria database"}, "ground_state": {"method": "r²SCAN", "program": "dft", "energy_above_hull_meV_per_atom": 58, "magnetic_order": "none"}, "notes_on_the_results": {"notes": ["By Löwdin's projections, Cu1's d orbitals hold 9.68 electrons, and dxy + dx²−y² − (dxz + dyz)/2 − dz² is −0.03, with z along the axis of Vzz; Cu2's d orbitals hold 9.67 electrons, and dxy + dx²−y² − (dxz + dyz)/2 − dz² is −0.03, with z along the axis of Vzz. These counts move charge from anions to cations, so they compare only between sites with like neighbours, and to about 0.03 electron. A positive imbalance makes Vzz more positive, but uneven p orbitals, which aren't counted, often outweigh it.", "At Hf1, Hf2 and Zn, a coarser mesh of k-points may change the gradient by up to a quarter, or by 0.04 × 10²¹ V/m² where it is small.", "Where the asymmetry is near 1, Vzz's sign and axis say little."]}, "run_times": {"this_property": ["r²SCAN single point with electric field gradients, 2 runs (9 atoms): 37 s (1,536 k-points) and 64 s (3,200 k-points) on 16 vCPUs (AMD EPYC).", "r²SCAN single point (9 atoms, 720 k-points): 13 s on 16 vCPUs (AMD EPYC).", "Together these used 30 vCPU-minutes."]}}